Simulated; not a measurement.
{"formula": "La2MgCu4Ga3", "space_group": "P-4m2", "property": "Bader charges", "method": {"name": "r²SCAN, with Bader's analysis of the density", "program": "our DFT code", "known_error": "In our tests on over 100 crystals, our DFT code's and VASP's mean charges of an element differed by 0.01 e in the median, and by about 0.3 e at most, in perchlorates, where our DFT code's match a calculation with all the electrons."}, "notes": ["Sites are numbered by element in the order of the structure's list, and are given only where an element's atoms differ by 0.05 e or more.", "A Bader charge is not an oxidation state: in a salt it's usually smaller, and in an alloy it also counts how the atoms share the space.", "Our own script averages the atoms' charges, and gives any maximum of the density on a bond between two like atoms of a non-metal or metalloid to those atoms.", "Electrons between the atoms, as in an electride, count as an atom's unless the density has a maximum there."], "values": {"mean_charges_e": {"La": 1.49, "Mg": 1.43, "Cu": -0.79, "Ga": -0.42}, "charges_of_unlike_sites_e": {"Cu1": -0.46, "Cu2": -0.45, "Cu3": -1.13, "Ga1": -0.59, "Ga2": -0.33}, "mean_basin_volumes_Å3": {"La": 22.6, "Mg": 7.1, "Cu": 19.3, "Ga": 19.7}}, "structure": {"cell": {"a": 4.352, "c": 9.972}, "sites": [["La", "2g", 0, 0.5, 0.2661], ["Mg", "1a", 0, 0, 0], ["Cu", "1c", 0.5, 0.5, 0.5], ["Cu", "1d", 0, 0, 0.5], ["Cu", "2g", 0, 0.5, 0.8647], ["Ga", "1b", 0.5, 0.5, 0], ["Ga", "2g", 0, 0.5, 0.6229]], "relaxed_in": "r²SCAN", "starting_structure": "a calculated one from the Alexandria database"}, "ground_state": {"method": "r²SCAN", "program": "our DFT code", "energy_above_hull_meV_per_atom": 58, "magnetic_order": "none"}, "run_times": {"this_property": ["Our DFT code, r²SCAN single point with Bader charges (10 atoms, 486 k-points): 69 s on 4 vCPUs (AMD EPYC)."]}}